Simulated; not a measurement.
{"property": "formation energy and charge levels of a defect in a 2D semiconductor or insulator", "host": "monolayer WS₂ (2H)", "formula": "WS2", "defect": "an interstitial of Mo inside the layer", "symbol": "Mo_i", "series": ["Interstitials in monolayer WS₂, with what is put in changing", "Monolayers with Mo as an interstitial, with the host changing"], "method": "Plane-wave PAW DFT in our DFT code, on a free-standing monolayer that repeats only in its plane, with no symmetry and no vibrations. r²SCAN+rVV10 made 90 rough relaxations in a cell of 48 sites at one k-point, from different sites, remade bonds, random moves and net spins, and from the lowest neutral shapes among 120 relaxations in the learned potential PET-MAD and in another. r²SCAN+rVV10 relaxed the lowest few at each charge in the main cell of 108 sites at Γ, and HSE06, which has no dispersion here, relaxed the lowest few of those, and each charge's shape at the next. r²SCAN+rVV10 also tried HSE06's lowest. rev-vdW-DF2 relaxed only r²SCAN+rVV10's lowest, or failing that HSE06's. Each of these three functionals has its own lattice, which is held. Forces were brought under 0.025 eV/Å. The charges from −2 to +2 were tried. The screened hybrid is a single point on HSE06's structure. It is r²SCAN with a share of exact exchange that follows the sheet's calculated screening, from 7% at short range to 100% at long range. Spin–orbit coupling is only in the values that name it, which are single points with any moment along the normal. Each listed charge's lowest state in the main cell was tested by our DFT code's search for lower electronic states. A charged cell is corrected to a lone defect by our own form of the dielectric-slab correction (after Komsa and others, Phys. Rev. X 4, 031044), with r²SCAN+rVV10's static polarisabilities and the far atoms' potentials.", "lab_check_and_known_error": "This kind missed its lab check for levels, sites and ionisation energies, and passed it for the type of doping. The levels were measured by tunnelling in Mo and W dichalcogenides on substrates, while these sheets are free, and are themselves uncertain by 0.1 to 0.35 eV. With spin–orbit shifts added, HSE06's one-electron levels missed 21 measured depths by 0.30 eV on average (14% of the gap, against a mark of 10%), mostly by being shallower, and ordered 87% of clearly different pairs rightly. Its charge transition levels missed 12 by 0.29 eV (15%), the screened hybrid's by 0.27 (14%), and both ordered only 55% rightly. HSE06 had the measured type of doping in 24 of 26 cases, and the site, shape or spin in 10 of 14, some of them measured on thicker crystals, and two hosts' ionisation energies missed by 3% on average. Before doubtful measurements were set aside those were 25 of 29, 10 of 15 and, for three hosts, 6%. No formation energy was checked against a measurement. In r²SCAN+rVV10, and mostly in Mo and W dichalcogenides, a cell about twice as large moved formation energies and levels by 0.02 eV on average (under 1% of the mean energy or gap), though a shallow carrier's can move by 0.2. In that functional VASP repeated 49 formation energies to 0.02 eV on average (0.7% of their mean size), and 99 levels to under 0.01 eV (0.3% of the gap). In 59 cases from across this kind, a search with three times the starts found an HSE06 state that was over 0.1 eV lower (4% of a typical gap) at 10 of 195 charges, by up to 0.85 eV, though at none in a Mo or W dichalcogenide.", "definitions": "A defect counts as named while its guests stay near their sites and no other atom leaves its own by most of a bond. Other defects of the same atoms, such as swaps, weren't searched in full. Charge transition levels are thermodynamic, between the lowest shapes and spins found at each charge, and include the weakly screened energy of charging a sheet in vacuum. Of the band gaps, only the screened hybrid's and G₀W₀'s have that energy too, so a level just beyond another method's edge (a negative depth) can be inside a free sheet's gap. The screened hybrid's depths can be a few tenths of an eV too large, as its gap is mostly wider than G₀W₀'s and lacks spin–orbit coupling. A substrate or a dielectric would narrow the gap, and make donors and acceptors shallower. A carrier spreads over the cell if its mean weight on the outer half of the atoms is over 60% of that on all. A charge that is only such a carrier isn't counted, and a method that doesn't hold a charge has no value for its levels. A defect that is positive at mid-gap acts as a donor, and one that is negative as an acceptor, while a neutral one may still be a deep trap. There two charges are given where a level lies within 0.1 eV, and a neutral defect's spread carrier counts as given up. The screening length is 2π times the in-plane polarisability. One-electron levels are Kohn–Sham eigenvalues above that method's valence band, aligned by the far atoms with no charge correction. They're among the ten bands on either side of the last filled one, less those that spread over the cell. Without spin or spin–orbit coupling each holds two electrons. HSE06's solid reservoirs have r²SCAN+rVV10's cells, which are scaled to its own minimum unless they hold layers, chains or molecules. In a limit that is rich in one of the host's elements, the monolayer sets the other's, and no further compound is considered. A method in which the monolayer is unstable against its elements has no such limits. Heights count from the bent sheet, and nearest atoms are in Å from the defect's middle, with z along the normal. Moments are Hirshfeld's. A small v is a vacancy.", "notes": ["In HSE06 and r²SCAN+rVV10 neutral Mo_i is metastable, since the same atoms are lower as another defect, which is described at the end. No barrier between them was calculated, and no other neutral value is of that form.", "In HSE06 the level to the charge +2 lies well inside the valence band, and isn't listed.", "In HSE06 the level to the charge -2 lies well inside the conduction band, and isn't listed.", "In HSE06 the charge -1 is stable over less than 0.15 eV, which is within the method's error."], "host_values": {"lattice_constants_Å": {"HSE06": [3.159], "r²SCAN+rVV10": [3.17], "rev-vdW-DF2": [3.173]}, "bonds_in_HSE06_Å": {"W–S": [2.4]}, "band_gap_eV": {"HSE06": 2.36, "screened hybrid": 2.93, "r²SCAN+rVV10": 1.97, "rev-vdW-DF2": 1.86, "r²SCAN+rVV10 with spin–orbit coupling": 1.71, "G₀W₀ from r²SCAN, on HSE06's structure": 2.7}, "valence_band_from_the_vacuum_eV": {"HSE06": -6.11, "screened hybrid": -6.43, "r²SCAN+rVV10": -5.95, "rev-vdW-DF2": -5.93, "r²SCAN+rVV10 with spin–orbit coupling": -5.72}, "static_screening_length_in_r²SCAN+rVV10_Å": 37.7, "formation_energy_eV_per_formula_unit": {"HSE06": -2.74, "r²SCAN+rVV10": -2.55, "rev-vdW-DF2": -2.49}}, "formation_energy_when_neutral_eV": {"caution": "Some of these results are doubtful; see the notes after them.", "from bcc Mo": {"HSE06": 5.31, "r²SCAN+rVV10": 5.22, "rev-vdW-DF2": 5.05}, "notes_on_the_results": {"caution": ["At the charge 0 the same atoms were 1.4 eV lower as another defect, in HSE06, which isn't counted."]}}, "energy_released_as_the_free_neutral_atom_joins_the_sheet_eV": {"HSE06": -0.04, "r²SCAN+rVV10": 0.76, "rev-vdW-DF2": 1.71}, "charge_with_the_Fermi_level_at_mid_gap": {"HSE06": "0", "screened hybrid": "0", "r²SCAN+rVV10": "0", "rev-vdW-DF2": "0"}, "charges_stable_within_the_gap": {"HSE06": [1, 0, -1], "screened hybrid": [1, 0, -1]}, "charge_transition_levels": [{"transition": "(+1/0)", "caution": "Some of these results are doubtful; see the notes after them.", "from_the_vacuum_eV": {"HSE06": -5.88, "screened hybrid": -5.88, "r²SCAN+rVV10": -5.84, "rev-vdW-DF2": -5.91, "r²SCAN+rVV10 with spin–orbit coupling": -5.84}, "above_the_valence_band_eV": {"HSE06": 0.24, "screened hybrid": 0.56, "r²SCAN+rVV10": 0.11, "rev-vdW-DF2": 0.02, "r²SCAN+rVV10 with spin–orbit coupling": -0.11}, "below_the_conduction_band_eV": {"HSE06": 2.12, "screened hybrid": 2.37, "r²SCAN+rVV10": 1.86, "rev-vdW-DF2": 1.85, "r²SCAN+rVV10 with spin–orbit coupling": 1.82}, "notes_on_the_results": {"caution": ["At the charge 0 the same atoms were 1.4 eV lower as another defect, in HSE06, which isn't counted."]}}, {"transition": "(0/-1)", "caution": "Some of these results are doubtful; see the notes after them.", "from_the_vacuum_eV": {"HSE06": -3.79, "screened hybrid": -3.81, "r²SCAN+rVV10": -3.82, "rev-vdW-DF2": -3.87, "r²SCAN+rVV10 with spin–orbit coupling": -3.83}, "above_the_valence_band_eV": {"HSE06": 2.33, "screened hybrid": 2.62, "r²SCAN+rVV10": 2.13, "rev-vdW-DF2": 2.06, "r²SCAN+rVV10 with spin–orbit coupling": 1.89}, "below_the_conduction_band_eV": {"HSE06": 0.03, "screened hybrid": 0.31, "r²SCAN+rVV10": -0.16, "rev-vdW-DF2": -0.19, "r²SCAN+rVV10 with spin–orbit coupling": -0.18}, "notes_on_the_results": {"caution": ["At the charge 0 the same atoms were 1.4 eV lower as another defect, in HSE06, which isn't counted."]}}], "agreement_of_the_methods": "HSE06, r²SCAN+rVV10 and rev-vdW-DF2 agree on the sign of the formation energy from the elements, and span 0.26 eV, or 5% of the largest. HSE06, screened hybrid, r²SCAN+rVV10 and rev-vdW-DF2 agree on its charge at mid-gap. From the vacuum, the 4 functionals' (+1/0) levels span 0.07 eV, or 3% of HSE06's gap. From the vacuum, the 4 functionals' (0/-1) levels span 0.08 eV, or 3% of HSE06's gap.", "states": [{"charge": 1, "method": "HSE06", "net_spin_μB": 1, "structure": "One W lies 1.10 Å along the normal from a site of W, with 1 Mo at 2.19 Å, 3 S at 2.28 Å and 6 W at 3.41 Å. From it, that site's other neighbours are 3 S at 3.57 Å. One Mo lies 1.09 Å along the normal from a site of W, with 7 W at 2.19 and 3.41 (×6) Å and 3 S at 2.28 Å.", "largest_moments_μB": ["W 0.12", "W 0.12", "W 0.12", "W 0.12", "W 0.12", "W 0.12", "Mo -0.05"], "Bader_charges_e": ["W +1.12", "Mo +0.93"], "one_electron_levels_in_the_gap_eV": {"HSE06": ["0.19: up, filled, 55% on W, 41% on S", "1.96 (×2): up, empty, 43% on W, 30% on S, 28% on Mo", "0.11 (×2): down, filled, 63% on W, 29% on S, 8% on Mo", "0.78: down, empty, 56% on W, 41% on S", "1.95 (×2): down, empty, 43% on W, 30% on S, 27% on Mo"], "r²SCAN+rVV10 with spin–orbit coupling": ["0.28: empty", "1.24 (×2): empty", "1.30 (×2): empty"]}, "charge_correction_eV": 0.82, "nearest_atoms": ["W 0.00 0.00 -1.10", "Mo 0.00 0.00 1.09", "S 0.00 2.19 -1.74", "S 1.89 -1.10 -1.74", "S -1.90 -1.09 -1.74", "S 0.00 2.19 1.72", "S 1.90 -1.10 1.72", "S -1.90 -1.10 1.72", "W 3.23 -0.03 0.00", "W -3.23 -0.03 0.00", "W -1.65 -2.78 0.00", "W -1.59 2.81 0.00", "W 1.64 -2.78 0.00", "W 1.58 2.81 0.00", "S 3.17 1.83 1.53", "S 3.17 1.83 -1.54", "S 0.00 -3.66 1.53", "S -3.17 1.83 1.53", "S -3.17 1.83 -1.54", "S 0.00 -3.66 -1.54"]}, {"charge": 0, "method": "HSE06", "net_spin_μB": 0, "structure": "One W lies 1.08 Å along the normal from a site of W, with 1 Mo at 2.20 Å, 3 S at 2.28 Å and 6 W at 3.39 Å. From it, that site's other neighbours are 3 S at 3.59 Å. One Mo lies 1.12 Å along the normal from a site of W, with 7 W at 2.20 and 3.40 (×6) Å and 3 S at 2.28 Å.", "Bader_charges_e": ["W +1.14", "Mo +0.95"], "one_electron_levels_in_the_gap_eV": {"HSE06": ["0.25 (×2): filled, 60% on W, 29% on S, 11% on Mo", "0.45: filled, 55% on W, 42% on S", "2.23 (×2): empty, 43% on W, 29% on S, 28% on Mo"], "r²SCAN+rVV10 with spin–orbit coupling": ["0.21 (×2): filled", "0.25 (×2): filled", "1.50 (×2): empty", "1.55 (×2): empty"]}, "nearest_atoms": ["W 0.00 0.00 -1.08", "Mo 0.00 0.00 1.12", "S 1.89 -1.10 1.76", "S 0.00 2.19 1.77", "S 0.00 2.17 -1.77", "S 1.88 -1.09 -1.77", "S -1.90 -1.09 1.76", "S -1.88 -1.09 -1.77", "W -3.21 -0.03 0.00", "W -1.63 -2.77 0.00", "W -1.58 2.79 0.00", "W 1.63 -2.77 0.00", "W 3.21 -0.03 0.00", "W 1.58 2.79 0.00", "S 3.16 1.83 1.53", "S 0.00 -3.66 1.53", "S -3.17 1.83 1.54", "S 3.16 1.83 -1.53", "S 0.00 -3.66 -1.54", "S -3.17 1.83 -1.53"]}, {"charge": -1, "method": "HSE06", "net_spin_μB": 1, "structure": "One W lies 1.06 Å along the normal and 0.06 Å sideways from a site of W, with 1 Mo at 2.24 Å, 3 S at 2.28 Å and 6 W at 3.33 (×2), 3.38, 3.40 and 3.45 (×2) Å. From it, that site's other neighbours are 3 S at 3.57 (×2) and 3.61 Å. One Mo lies 1.18 Å along the normal and 0.07 Å sideways from a site of W, with 7 W at 2.24, 3.37 (×2), 3.42, 3.44 and 3.50 (×2) Å and 3 S at 2.28 Å.", "largest_moments_μB": ["Mo 0.49", "W 0.24"], "Bader_charges_e": ["W +1.05", "Mo +0.90"], "one_electron_levels_in_the_gap_eV": {"HSE06": ["0.37: up, filled, 55% on W, 30% on S, 14% on Mo", "0.54: up, filled, 55% on W, 28% on S, 16% on Mo", "0.73: up, filled, 56% on W, 41% on S", "1.65: up, filled, 43% on W, 29% on S, 28% on Mo", "0.62: down, filled, 57% on W, 28% on S, 15% on Mo", "0.68: down, filled, 58% on W, 33% on S, 9% on Mo", "0.76: down, filled, 55% on W, 37% on S, 9% on Mo"], "r²SCAN+rVV10 with spin–orbit coupling": ["0.17: filled", "0.35: filled", "0.40: filled", "0.50 (×2): filled", "0.56: filled", "1.49: filled"]}, "charge_correction_eV": 0.77, "nearest_atoms": ["W 0.00 0.00 -1.05", "Mo 0.00 0.00 1.19", "S -1.90 -1.08 1.82", "S -1.87 -1.06 -1.78", "S 0.07 2.18 -1.72", "S 1.92 -1.02 -1.73", "S 1.95 -1.03 1.76", "S 0.07 2.21 1.75", "W -1.60 -2.72 0.01", "W 1.70 -2.72 0.01", "W -3.16 0.00 0.01", "W -1.52 2.85 0.01", "W 3.28 0.03 0.01", "W 1.66 2.84 0.01", "S 0.05 -3.60 1.54", "S 0.05 -3.60 -1.52", "S -3.10 1.86 1.54", "S -3.10 1.86 -1.52"], "next_states_found": [{"higher_by_eV": {"HSE06": 0.63}, "net_spin_μB": 1, "structure": "One W lies 1.46 Å along the normal and 0.93 Å sideways from a site of W, with 1 Mo at 2.27 Å, 4 S at 2.29 (×2), 2.56 and 2.58 Å and 4 W at 2.84 (×2) and 3.69 (×2) Å. From it, that site's other neighbours are 3 S at 3.50 (×2) and 4.52 Å. One Mo lies 0.49 Å along the normal and 0.16 Å sideways from a site of W, with 7 W at 2.27, 3.05 (×2), 3.30 (×2) and 3.49 (×2) Å and 4 S at 2.35 (×2) and 2.38 (×2) Å. The sheet bends by 0.2 Å across the cell."}]}], "lowest_neutral_shapes_of_the_search": [{"method": "r²SCAN+rVV10, roughly, in the small cell", "above_the_lowest_eV": 0.0, "net_spin_μB": 0, "structure": "One W lies 1.09 Å along the normal from a site of W, with 1 Mo at 2.22 Å, 3 S at 2.27 Å and 6 W at 3.39 Å. From it, that site's other neighbours are 3 S at 3.61 Å. One Mo lies 1.13 Å along the normal from a site of W, with 7 W at 2.22 and 3.40 (×6) Å and 3 S at 2.28 Å."}, {"method": "r²SCAN+rVV10, roughly, in the small cell", "above_the_lowest_eV": 1.02, "net_spin_μB": 0, "structure": "One W lies 1.53 Å along the normal and 0.93 Å sideways from a site of W, with 4 S at 2.28 (×2), 2.50 and 2.57 Å, 1 Mo at 2.31 Å and 4 W at 2.86 (×2) and 3.72 (×2) Å. From it, that site's other neighbours are 3 S at 3.61 (×2) and 4.50 Å. One Mo lies 0.52 Å along the normal and 0.07 Å sideways from a site of W, with 7 W at 2.31, 3.11 (×2), 3.29 (×2) and 3.38 (×2) Å and 4 S at 2.33 (×2), 2.37 and 2.41 Å."}, {"method": "r²SCAN+rVV10, roughly, in the small cell", "above_the_lowest_eV": 1.26, "net_spin_μB": 2, "structure": "One W lies 1.80 Å along the normal and 0.50 Å sideways from a site of W, with 4 S at 2.26 (×2), 2.34 and 3.17 Å, 1 Mo at 2.32 Å and 4 W at 3.24 (×2) and 3.68 (×2) Å. From it, that site's other neighbours are 3 S at 3.78 (×2) and 4.45 Å. One Mo lies 0.40 Å along the normal and 0.19 Å sideways from a site of W, with 7 W at 2.32, 3.06 (×2), 3.23 (×2) and 3.42 (×2) Å and 4 S at 2.34 (×2), 2.37 and 2.45 Å."}, {"method": "r²SCAN+rVV10, roughly, in the small cell", "above_the_lowest_eV": 2.18, "net_spin_μB": 2, "structure": "One W lies 1.05 Å along the normal and 0.79 Å sideways from a site of W, with 5 S at 2.26, 2.30, 2.41, 2.80 and 2.87 Å, 1 Mo at 2.36 Å and 4 W at 2.79, 2.82, 3.51 and 3.53 Å. From it, that site's other neighbours are 2 S at 3.57 and 4.27 Å. One Mo lies 0.94 Å along the normal and 0.65 Å sideways from a site of W, with 5 S at 2.25, 2.31, 2.43, 2.64 and 3.07 Å and 5 W at 2.36, 2.84, 2.89, 3.40 and 3.48 Å. The sheet bends by 0.1 Å across the cell."}], "the_same_neutral_atoms_as_another_defect": {"lower_by_eV": {"HSE06": 1.4, "r²SCAN+rVV10": 1.36}, "method": "HSE06", "net_spin_μB": 0, "structure": "One S lies 2.14 Å outwards and 0.42 Å sideways from a site of S, with 1 Mo at 2.11 Å. From it, that site's other neighbours are 3 W at 3.85 and 4.35 (×2) Å. One Mo lies 0.37 Å outwards and 0.73 Å sideways from a site of S, with 3 S at 2.11 and 2.49 (×2) Å and 4 W at 2.61 (×2), 3.06 and 3.47 Å."}, "run_times": ["r²SCAN+rVV10 single point in our DFT code (48 atoms): 13 s on 4 vCPUs (AMD EPYC).", "r²SCAN+rVV10 rough relaxations of the search, up to eight in turn, in our DFT code, 17 runs (49 atoms): 54 to 4,987 s each on 4 vCPUs (AMD EPYC, AMD EPYC 9755, Intel Xeon).", "relaxations with a learned potential, and not DFT (49 atoms): 12 s on one shared H100.", "relaxations with the learned potential PET-MAD, and not DFT (49 atoms): 291 s on 16 vCPUs (AMD EPYC).", "r²SCAN+rVV10 single point in our DFT code, 7 runs (108 to 109 atoms): 21 to 101 s each on 16 vCPUs (AMD EPYC, AMD EPYC 9755, Intel Xeon).", "r²SCAN+rVV10 relaxation in our DFT code, 9 runs (109 atoms): 44 to 330 s each on 16 vCPUs (AMD EPYC, Intel Xeon).", "HSE06 single point in our DFT code (108 atoms): 15 s on one H200.", "HSE06 relaxation in our DFT code, 10 runs (109 atoms): 12 to 42 s each on one H100.", "r²SCAN+rVV10 search for a lower electronic state in our DFT code, 6 runs (109 atoms): 229 to 2,221 s each on 16 vCPUs (AMD EPYC, AMD EPYC 9755, Intel Xeon).", "HSE06 search for a lower electronic state in our DFT code, 6 runs (109 atoms): 41 to 96 s each on one H100.", "screened hybrid single point in our DFT code (108 atoms): 20 s on one H200.", "screened hybrid single point with a search for a lower electronic state in our DFT code, 5 runs (109 atoms): 42 to 109 s each on one H100.", "rev-vdW-DF2 single point in our DFT code (108 atoms): 19 s on 16 vCPUs (AMD EPYC).", "rev-vdW-DF2 relaxation with a search for a lower electronic state in our DFT code, 5 runs (109 atoms): 53 to 378 s each on 16 vCPUs (AMD EPYC, Intel Xeon).", "r²SCAN+rVV10 spin–orbit single point in our DFT code (108 atoms): 9 s on one H200.", "r²SCAN+rVV10 spin–orbit single point with a search for a lower electronic state in our DFT code, 5 runs (109 atoms): 17 to 35 s each on one H100."]}